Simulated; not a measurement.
{"formula": "Sr4Te3S", "space_group": "P2/c", "property": "surface energy and band edges", "of": {"face": "(1 2 1)", "termination": "Sr, with Sr2Te3S at 0.12 Å beneath it as cut"}, "method": {"name": "r²SCAN+rVV10 on a slab, with HSE06 for the band edges that are marked so", "program": "dft", "known_error": "In our tests on ten faces, ionisation energies were on average 0.4 eV off in HSE06 and 0.8 in r²SCAN, and up to 1.1 and 1.7 too low (MgO), and seven faces' affinities 0.3 and 0.4 eV off on average, and up to 0.9 and 1.2; the surface energy is untested."}, "notes": ["The cut breaks 7.1 Sr–Te (3.24 to 3.39 Å) and 2.4 Sr–S (3.12 to 3.16 Å) bonds per nm², for the two new faces together.", "The slab is bare and stoichiometric. A learned potential (PET-OMat) chose its cut and starting positions, from which r²SCAN+rVV10 relaxed it, with its middle held. A reconstruction may have been missed.", "The remaining notes are on the crystal's structure and ground state.", "The gap in r²SCAN+rVV10 is typically 20 to 30% too narrow, by our tests.", "With spin–orbit coupling a gap in r²SCAN+rVV10 is usually too narrow, so it needn't be nearer the real one than the gap without."], "values": {"surface_energy_J_per_m2": 0.44, "ionisation_energy_eV": 4.59, "electron_affinity_eV": 2.52, "ionisation_energy_hse06_eV": 4.79, "electron_affinity_hse06_eV": 2.33, "gap_at_face_eV": 2.07, "tensile_surface_stress_averaged_over_directions_N_per_m": 0.7, "outer_atoms_move_out_from_slab_middle_A": {"Sr": -0.17}}, "structure": {"cell": {"a": 7.985, "b": 9.22, "c": 7.958, "beta": 109.52}, "sites": [["Sr", "4g", 0.2563, 0.1359, 0.0113], ["Sr", "4g", 0.2687, 0.3846, 0.4962], ["Te", "2e", 0, 0.1262, 0.25], ["Te", "2e", 0, 0.6234, 0.25], ["Te", "2f", 0.5, 0.8734, 0.25], ["S", "2f", 0.5, 0.3792, 0.25]], "relaxed_in": "r²SCAN+rVV10", "starting_structure": "a calculated one from the Alexandria database", "slab": {"atoms": 96, "thickness_A": 19.5, "surface_cell": {"a": 13.02, "b": 13.02, "gamma": 90.1}}}, "ground_state": {"method": "r²SCAN+rVV10", "program": "dft", "energy_above_hull_meV_per_atom": 38, "magnetic_order": "none"}, "notes_on_the_results": {"notes": ["The values leave out spin–orbit coupling, which takes the crystal's gap from 2.07 to 1.84 eV, and can move both band edges."]}, "run_times": {"this_property": ["The learned potential PET-OMat, first guess at the structure, which DFT may not use (16 atoms): 8 s on 4 vCPUs (Intel Xeon).", "The learned potential PET-OMat, screening and relaxations of candidate slabs, 3 runs (at most 128 atoms): from 49 s (1 face) to 4.5 min (16 faces) on 16 vCPUs (AMD EPYC), summing to 6.2 min.", "r²SCAN+rVV10 relaxation in a fixed cell, 8 runs (cell with vacuum): from 31 s (32 atoms, 9 k-points, 5 steps) to 1.8 min (96 atoms, 4 k-points, 5 steps) on 16 vCPUs (Intel Xeon), summing to 7.9 min.", "r²SCAN+rVV10 single point, 10 runs (cell with vacuum): from 18 s (32 atoms, 4 k-points) to 3.2 min (96 atoms, 4 k-points) on 16 vCPUs (Intel Xeon), summing to 9.9 min.", "r²SCAN+rVV10 single point, 5 runs: from 23 s (16 atoms, 3×3×3 k-mesh) to 1.7 min (32 atoms, 4 k-points, cell with vacuum) on 4 vCPUs (Intel Xeon), summing to 4.8 min.", "r²SCAN+rVV10 single point with band energies, 4 runs (cell with vacuum): from 83 s (48 atoms, 9 k-points, bands at 20 k-points) to 6.8 min (96 atoms, 4 k-points, bands at 14 k-points) on 16 vCPUs (Intel Xeon), summing to 12 min.", "r²SCAN+rVV10 single point with band energies (16 atoms, 20 k-points, bands at 1 k-point): 24 s on 4 vCPUs (Intel Xeon).", "HSE06 single point with band energies (16 atoms, 20 k-points, bands at 2 k-points): 62 s on 32 vCPUs (Intel Xeon).", "HSE06 single point, 4 runs (cell with vacuum): from 80 s (32 atoms, 4 k-points) to 1.7 min (64 atoms, 1 k-point) on 16 vCPUs (Intel Xeon), summing to 6.0 min.", "Together these used 12 vCPU-hours.", "These runs were for 4 cuts of its faces together."]}}